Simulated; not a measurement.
{"formula": "Ba2OBr2", "space_group": "Ibam", "property": "Seebeck coefficient against doping and temperature", "of": {"carriers": "holes"}, "method": {"name": "Boltzmann equation at a constant relaxation time, on HSE06's bands with spin–orbit coupling, as our own script fitted them to its levels and r²SCAN's", "program": "The DFT code and BoltzTraP2 26.3.1", "known_error": "In our only tests with gaps over 1 eV in r²SCAN, on three oxides and TiCoSb, whose gaps reach 2.2 eV, it fell short of all 14 measured coefficients, typically by a third."}, "notes": ["BoltzTraP2 interpolated the bands from 116 k-points that symmetry leaves distinct, and misses further points near the edges by about 2 meV.", "Each mass is that of one parabolic band with as many holes and the same conductivity or Seebeck coefficient.", "The values without an axis are for grains of all orientations side by side.", "While one sign of carrier conducts, the coefficient depends on how the relaxation time changes with energy, and not on its length. The second set of values has scattering in proportion to the density of states, which in doped crystals missed measurements by more, nearly always falling short, and sometimes had the wrong sign.", "Doping only moves the Fermi level in the static crystal's bands, which is crude at 10²¹ per cm³. Phonon drag and polarons are left out, and whether the crystal can be so doped or so heated isn't calculated.", "The remaining notes are on the crystal's structure and ground state.", "The gap in r²SCAN+rVV10 is typically 20 to 30% too narrow, by our tests."], "caution": "Some of these results are doubtful; see the notes after them.", "values": {"net_doping_per_cm3": [1e+18, 1e+19, 1e+20, 1e+21], "seebeck_coefficient_microvolt_per_K": {"300 K": [677, 479, 282, 102], "600 K": [763, 564, 367, 178], "900 K": [811, 613, 415, 220]}, "seebeck_coefficient_with_scattering_by_density_of_states_microvolt_per_K": {"300 K": [638, 439, 240, 46], "600 K": [707, 508, 310, 116], "900 K": [757, 558, 360, 165]}, "seebeck_coefficient_by_axis_microvolt_per_K": {"a": {"300 K": [669, 471, 273, 81], "600 K": [746, 548, 350, 161], "900 K": [802, 604, 406, 214]}, "b": {"300 K": [695, 497, 300, 116], "600 K": [768, 570, 372, 178], "900 K": [809, 611, 412, 216]}, "c": {"300 K": [688, 490, 294, 130], "600 K": [783, 585, 388, 198], "900 K": [821, 623, 425, 228]}}, "conductivity_over_relaxation_time_1e18_per_ohm_m_s": {"300 K": [0.0096, 0.096, 0.95, 7.7], "600 K": [0.0063, 0.063, 0.62, 5.3], "900 K": [0.0043, 0.043, 0.43, 3.9]}, "conductivity_over_relaxation_time_by_axis_1e18_per_ohm_m_s": {"a": {"300 K": [0.017, 0.17, 1.7, 13], "600 K": [0.01, 0.1, 0.99, 8.0], "900 K": [0.0065, 0.065, 0.64, 5.7]}, "b": {"300 K": [0.0013, 0.013, 0.13, 1.2], "600 K": [0.00095, 0.0095, 0.094, 0.84], "900 K": [0.00066, 0.0066, 0.065, 0.59]}, "c": {"300 K": [0.01, 0.1, 1.0, 9.0], "600 K": [0.0079, 0.079, 0.78, 7.2], "900 K": [0.0058, 0.058, 0.58, 5.4]}}, "fermi_level_below_the_valence_band_top_eV": {"300 K": [-0.15, -0.09, -0.03, 0.06], "600 K": [-0.36, -0.24, -0.12, 0.01], "900 K": [-0.59, -0.41, -0.24, -0.05]}, "conductivity_mass_in_electron_masses": {"300 K": [2.9, 2.9, 3.0, 3.7], "600 K": [4.5, 4.5, 4.5, 5.3], "900 K": [6.5, 6.5, 6.6, 7.3]}, "seebeck_mass_in_electron_masses": {"300 K": [4.2, 4.1, 4.1, 3.7], "600 K": [4.0, 4.0, 4.0, 4.0], "900 K": [3.9, 3.9, 3.9, 3.8]}, "highest_power_factor_over_relaxation_time_1e10_W_per_m_K2_s": {"300 K": 10, "600 K": 17, "900 K": 19}, "doping_at_that_power_factor_per_cm3": {"300 K": 4e+20, "600 K": 1e+21, "900 K": 1e+21}, "seebeck_coefficient_at_that_power_factor_microvolt_per_K": {"300 K": 171, "600 K": 178, "900 K": 220}, "gap_of_these_bands_eV": 4.4}, "structure": {"cell": {"a": 7.181, "b": 13.111, "c": 6.575}, "sites": [["Ba", "8j", 0.187, 0.099, 0], ["O", "4a", 0, 0, 0.25], ["Br", "8j", 0.1551, 0.3527, 0]], "relaxed_in": "r²SCAN+rVV10", "starting_structure": "a calculated one from the Materials Project"}, "ground_state": {"method": "r²SCAN+rVV10", "program": "dft", "energy_above_hull_meV_per_atom": 0, "magnetic_order": "none"}, "notes_on_the_results": {"notes": ["The bands are r²SCAN's, corrected by a fit to HSE06's own levels at 47 k-points. Near the edges the fit misses a point that is left out of it by about 3 meV, on average.", "The bands have a gap of 4.40 eV, against a gap of 3.53 eV in r²SCAN with spin–orbit coupling.", "Within 0.3 eV of their top, the valence bands have maxima at the zone-boundary point k = (0.5, 0.5, 0) (one valley), at Γ (one valley, 0.04 eV lower), at a point near k = (0.27, 0.63, 0.2) (8 valleys, 0.14 eV lower), at a point near k = (0.5, 0.48, 0.22) (2 valleys, 0.23 eV lower) and further off at other points. Here k is in the reciprocal axes of the conventional cell. Valleys with a barrier of under 15 meV between them count as one.", "The highest power factor is sought among the dopings of 10¹⁷ to 10²¹ per cm³ that give the coefficient the carriers' own sign, and leave the Fermi level within 0.5 eV of the gap. At 600 and 900 K it is still rising at one of those limits."]}, "run_times": {"this_property": ["r²SCAN single point, 2 runs (10 atoms): 8 s (32 k-points) and 10 s (128 k-points) on 4 vCPUs (AMD EPYC).", "r²SCAN single point with band energies, 2 runs (10 atoms, 32 k-points): 10 s (bands at 17 k-points) and 19 s (bands at 60 k-points) on 4 vCPUs (AMD EPYC).", "r²SCAN+SOC single point with band energies, 5 runs (10 atoms, 32 k-points): from 7 s (bands at 6 k-points) to 22 s (bands at 87 k-points) on 16 vCPUs, summing to 71 s.", "Gaussian-process model of a hybrid's correction to the bands, 3 runs: 1 s each on 4 vCPUs (Intel Xeon), summing to 3 s.", "HSE06+SOC single point with band energies, 2 runs (10 atoms, 16 k-points, light settings): 1.8 min (bands at 18 k-points) and 1.9 min (bands at 23 k-points) on 16 vCPUs (Intel Xeon).", "BoltzTraP2, band interpolation and Boltzmann transport (10 atoms, 9 bands, 116 irreducible k-points): 4 s on 4 vCPUs (Intel Xeon).", "BoltzTraP2, band interpolation and search for valleys (10 atoms, 9 bands, 116 irreducible k-points): 2 s on 4 vCPUs (Intel Xeon).", "Together these used 82 vCPU-minutes."]}}